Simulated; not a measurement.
{"formula": "Sc3TiO6", "space_group": "P-1", "property": "a calculation that gave no result", "of": {"calculation": "a core-hole calculation", "settings": {"element": "Sc", "functional": "hse06"}}, "method": {"name": "a core-hole calculation in HSE06, for the crystal as relaxed in r²SCAN+U (U = 1.4 eV on Ti)", "program": "dft"}, "notes": ["The remaining notes are on the crystal's structure and ground state.", "The crystal's structure is within 0.1 Å of space group R-3.", "r²SCAN+U can choose the wrong magnetic order, or give one to a crystal that really has none.", "A U can give moments to a compound with one d electron that really has none, as it does the metal SrVO₃, and VO₂, whose ions really pair.", "With a U, an order of the d orbitals can distort a crystal far more than it really does."], "caution": "The crystal's structure or ground state is in some doubt; see the notes after the results.", "structure": {"cell": {"a": 6.137, "b": 6.177, "c": 6.183, "alpha": 92.14, "beta": 92.21, "gamma": 91.6}, "sites": [["Sc", "2i", 0.0604, 0.5714, 0.7546], ["Sc", "2i", 0.2471, 0.9408, 0.4324], ["Sc", "2i", 0.4313, 0.2492, 0.9384], ["Ti", "1a", 0, 0, 0], ["Ti", "1h", 0.5, 0.5, 0.5], ["O", "2i", 0.0347, 0.9004, 0.684], ["O", "2i", 0.0985, 0.3133, 0.9634], ["O", "2i", 0.1914, 0.5869, 0.4256], ["O", "2i", 0.3105, 0.9667, 0.0961], ["O", "2i", 0.4081, 0.5748, 0.8143], ["O", "2i", 0.4253, 0.1859, 0.5923]], "relaxed_in": "r²SCAN+U (U = 1.4 eV on Ti)", "starting_structure": "a calculated one from the Alexandria database"}, "ground_state": {"method": "r²SCAN+U", "program": "dft", "energy_above_hull_meV_per_atom": 4, "magnetic_order": "ferromagnetic", "kind_of_order_is_decided_in_this_method": false}, "notes_on_the_results": {"notes": ["The DFT code gave no binding energy, since with the hole the supercell's moments or occupations changed by more than it allows for a hole.", "The remaining notes are on the crystal's structure and ground state.", "The crystal's relaxation began in space group R-3 with 20 atoms in the primitive cell, and didn't keep that symmetry.", "The magnetic order is undecided, since the lowest states are too close to rank with confidence.", "The gap depends on the order: in r²SCAN+U and on the same k-points, another state, with opposed spins and no net moment, has a gap that is 0.16 eV wider."]}, "run_times": {"this_calculation": ["HSE06 single point (20 atoms, 54 k-points, spin-polarised): 14 min on 16 vCPUs (AMD EPYC).", "PBEsol+U DFPT permittivity and Born charges with their ground state (20 atoms, 90 k-points, further k-points of its own for the field's response, spin-polarised): 5.5 min on 16 vCPUs (AMD EPYC).", "pydefect, image-charge correction: 2 s on 4 vCPUs (Intel Xeon).", "HSE06 ΔSCF core-level binding energy from a ground state and a core-hole run, with its final state rejected (40 atoms, 3×3×3 k-mesh, spin-polarised): 52 min on 32 vCPUs (AMD EPYC).", "Together these used 33 vCPU-hours."]}}